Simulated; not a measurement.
{"material": "amorphous Al₆₀Ta₄₀ oxide", "nominal_atomic_percent": {"Al": 20.69, "O": 65.52, "Ta": 13.79}, "how_its_cells_were_made": "The learned potential PET-MAD-S 1.6 cooled 6 melts of about 99 atoms (starting temperature 4000 to 4300 K) at 89 to 95 K/ps, with its pressure corrected to DFT's, to 45% of their starting temperature, and then to 300 K in a few ps. VASP, in r²SCAN+rVV10 without spin, then relaxed each glass's atoms and volume at 0 K. Springs kept the hot anions from pairing. So fast a quench leaves more disorder than a real glass has, and the composition may really crystallise or unmix.", "cell": "Number 5 of 6. One cell's values scatter about the glass's.", "atoms_in_the_cell": {"Al": 20, "O": 65, "Ta": 14}, "structure": {"method": "A learned potential's quench, last relaxed in r²SCAN+rVV10 by our DFT code.", "cubic_cell_side_angstrom": 10.76, "positions_angstrom": {"Al": [[1.95, 8.44, 3.08], [8.95, 4.31, 7.0], [9.43, 0.4, 6.77], [9.93, 2.51, 4.39], [3.62, 0.28, 4.81], [3.41, 9.87, 8.17], [5.45, 8.13, 9.29], [8.53, 8.75, 0.83], [4.84, 5.47, 8.24], [2.85, 3.55, 9.26], [0.25, 7.04, 0.68], [1.39, 3.28, 2.13], [0.6, 5.6, 3.35], [1.23, 9.29, 10.69], [3.72, 9.57, 0.63], [6.04, 10.06, 6.7], [2.29, 6.98, 8.72], [5.08, 4.39, 0.35], [3.47, 5.7, 2.6], [5.82, 7.28, 1.37]], "O": [[2.25, 3.16, 6.49], [10.24, 8.63, 0.41], [2.92, 0.66, 7.61], [6.32, 10.03, 4.47], [4.13, 7.0, 8.84], [2.24, 5.12, 8.74], [6.82, 8.47, 6.43], [1.32, 5.62, 4.95], [7.79, 3.11, 7.62], [5.01, 8.39, 0.24], [3.38, 7.35, 3.15], [7.72, 9.85, 10.47], [8.79, 3.59, 5.2], [1.0, 6.74, 7.39], [0.29, 10.36, 7.06], [5.74, 3.6, 5.87], [2.72, 2.19, 2.25], [5.81, 3.1, 1.36], [5.77, 1.06, 6.68], [8.84, 1.57, 0.17], [4.47, 0.26, 1.18], [5.19, 9.58, 8.32], [8.85, 10.66, 5.14], [0.37, 2.95, 0.75], [5.95, 5.25, 9.83], [3.64, 5.36, 6.7], [10.68, 4.21, 7.14], [2.28, 8.63, 7.64], [3.3, 9.71, 3.65], [9.63, 6.05, 3.43], [9.54, 8.09, 6.97], [5.91, 8.19, 2.8], [8.55, 5.82, 6.03], [9.62, 1.26, 8.57], [2.17, 9.24, 1.45], [9.0, 1.64, 3.09], [7.53, 7.18, 0.81], [7.95, 3.97, 2.73], [9.78, 5.93, 0.17], [7.12, 7.5, 9.05], [4.65, 7.21, 5.39], [4.85, 5.79, 1.45], [6.55, 5.89, 4.2], [4.65, 1.41, 3.96], [4.37, 9.85, 5.9], [1.47, 2.41, 8.96], [10.4, 1.75, 5.95], [6.17, 5.88, 7.12], [3.56, 3.63, 0.07], [6.36, 1.59, 9.32], [2.87, 9.76, 9.87], [8.49, 9.41, 2.45], [4.08, 4.66, 3.86], [1.92, 4.96, 2.2], [0.82, 7.17, 2.36], [0.61, 0.18, 10.57], [8.63, 5.51, 8.45], [7.93, 3.96, 0.17], [1.07, 8.55, 4.76], [4.5, 3.6, 8.37], [1.46, 7.5, 10.2], [0.27, 3.54, 3.49], [2.04, 0.9, 5.06], [6.75, 1.08, 2.31], [7.87, 10.61, 7.6]], "Ta": [[7.85, 10.69, 3.58], [4.79, 8.6, 4.22], [5.01, 5.28, 5.33], [8.05, 5.67, 10.23], [4.52, 1.78, 2.17], [1.55, 4.97, 6.68], [8.25, 5.16, 4.19], [7.78, 7.16, 7.25], [6.0, 2.64, 7.5], [7.8, 2.54, 1.59], [7.88, 0.58, 9.39], [0.05, 1.8, 10.1], [1.5, 1.47, 6.7], [0.61, 8.5, 6.54]]}}, "density": {"method": "The volume that VASP's r²SCAN+rVV10 gave after the learned potential's quench.", "known_error": "It was 4% from the measured density (root mean square) in 45 oxide glasses and dense films.", "g_per_cm3": 5.48}, "thermal_conductivity": {"method": "Calculated by the harmonic theory of Allen and Feldman, in r²SCAN+rVV10 without spin, by our plane-wave PAW DFT code. That relaxed the cell's atoms again at its volume, to 0.003 eV/Å, and found its force constants by perturbation theory, at 500 eV and Γ. They were interpolated to 4×4×4 wavevectors, with the long-ranged forces of the Born charges. A mode's diffusivity sums its couplings to the others by the heat flux, and we gave that sum's delta function a Gaussian's standard deviation of 1.3 meV, which is four spacings of the lower half of the modes. The modes have Bose–Einstein statistics, and the structure is frozen at every temperature. Anharmonicity, the long free paths of sound waves, any electrons' heat and a film's interfaces are left out.", "known_error": "It usually reads low, and it failed its check on films. For about 55 bulk oxide glasses at room temperature, it gave a median 0.8 of the measured value, and 0.65 to 1.1 for eight in ten. About a quarter of those were measured as diffusivities, which we multiplied by our own heat capacities. For 19 oxide and nitride films the median was 0.8 too, but that range was 0.5 to 1.6, and it predicted the changes between one laboratory's films no better than assuming none. In–Zn and In–Ga–Zn oxides read 0.45 to 0.75, and no oxide of Hf or Zr could be checked. Other temperatures are nearly unchecked, and the cold values can be much lower still, as Si₃N₄'s was at 100 K.", "at_300_k_w_per_m_k": 0.84, "along_x_y_and_z_at_300_k_w_per_m_k": [0.836, 0.826, 0.858], "by_temperature_w_per_m_k": {"100 K": 0.384, "150 K": 0.554, "200 K": 0.679, "250 K": 0.771, "300 K": 0.84, "400 K": 0.931, "500 K": 0.985, "600 K": 1.02}}, "dielectric_response": {"method": "Perturbation theory in r²SCAN+rVV10 by our DFT code, on a shifted 2×2×2 mesh, with the ions' part from the harmonic modes at Γ. One soft mode can dominate that part in a cell.", "known_error": "These weren't themselves checked against measurements. In 356 oxide cells both constants were a median 2% above those of a method in VASP, whose static constant erred by about 25% against measured oxides. That one was 1.6 to 1.8 times too high for five of nine films with much La or Zr, and only 0.4 to 0.6 of the four highest measured constants, those of Nb₂O₅, SrTa₂O₆, LaLuO₃ and a bismuth borate.", "electronic_dielectric_constant": 3.4, "static_dielectric_constant": 11.8, "mean_born_charges_e": {"Al": 3.07, "O": -2.08, "Ta": 5.28}}, "run_times": ["r²SCAN+rVV10 relaxation, perturbation theory with a field and Allen–Feldman sums in our DFT code (99 atoms): 434 s on 16 vCPUs (AMD EPYC)."]}